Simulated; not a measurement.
{"material": "amorphous Zr₆₃Hf₂₅Ba₁₂ oxide", "family": "amorphous high-κ oxides", "design": {"base": "Zr", "second": "Hf", "second_percent": 25, "third": "Ba", "third_percent": 12, "fourth": null, "fourth_percent": 0, "nitrogen": 0}, "nominal_atomic_percent": {"Ba": 4.17, "Hf": 8.68, "O": 65.28, "Zr": 21.88}, "method": "One cell of this glass, which learned potentials quenched from the melt and DFT then relaxed. One cell's values scatter about the glass's. Springs kept the hot anions from pairing. So fast a quench leaves more disorder than a real glass has, and the composition may really crystallise or unmix. VASP then calculated the cells in r²SCAN+rVV10 at one k-point, without spin. A cell counts as relaxed if no force is over 0.15 eV/Å. A learned potential proposes how the ions follow a strain or a field, and directions in which it slides are pinned. That can leave one cell's modulus a fifth too high. The moduli are Voigt's averages, an upper bound. Neighbours are counted within 1.32 times the cation's usual distance to its three nearest anions, and their means are over the cations. The mean bond length averages each kind of bond's median. The formation energy is from the elements' crystals and molecules, whose runs had their own cutoff and k-meshes, with no correction. The electrons' responses are plain r²SCAN's. The spectrum is of independent electrons on a finer mesh, with the empty bands raised by HSE06's shift. Tauc's line is fitted where α is 30,000 to 200,000 per cm, and no gap is given where it ends well below the cells' lowest transitions. The index is at 633 nm, from ε∞ in a finite field, with that spectrum's dispersion.", "check_against_measurements": {"summary": "Against measurements on dense films and bulk glasses of oxides and oxynitrides, this method's mean error, and its root-mean-square error in a change, were: density 1% low and 5% (45 cases); Young's modulus 18% low and 21% (29 cases); index 1% high and 3% (34 cases); dielectric constant κ 3% low and 37% (76 cases); Tauc gap 13% low and 23% (31 cases, and 1 with no value). Over amorphous materials of all sorts, they were 1% high and 2% for 50 bond lengths, and 1% high and 13% for 53 coordination numbers. No formation energy or thermal conductivity was compared.", "properties": {"density": {"bar": "met", "least_change_taken_as_resolved": "12%"}, "Young's modulus": {"bar": "missed, with an error in a change of 21% (23% among films), against a bar of 11% and 64% for predicting no change", "least_change_taken_as_resolved": "26%"}, "refractive index": {"bar": "missed, with an error in a change of 4.1% among films, against a bar of 3.5% and 19% for predicting no change", "least_change_taken_as_resolved": "7%"}, "dielectric constant κ": {"bar": "missed, with an error in a change of 37% (45% among films), against a bar of 15% and 90% for predicting no change", "least_change_taken_as_resolved": "57%"}, "Tauc gap": {"bar": "missed, with an error in a change of 23%, against a bar of 9% and 39% for predicting no change", "least_change_taken_as_resolved": "26%"}, "mean bond length": {"bar": "missed, with an error in a change of 2.7% among films, against a bar of 2% and 22% for predicting no change", "least_change_taken_as_resolved": "4%"}, "mean coordination number": {"bar": "missed, with an error in a change of 13% (15% among films), against a bar of 10% and 69% for predicting no change", "least_change_taken_as_resolved": "17%"}}}, "known_limit": "In the comparison with measurements, five of nine films with much La or Zr had a calculated κ of 1.6 to 1.8 times the measured one, though two of LaLuO₃ had a third too little. So a rise in κ that comes from adding either may not be real.", "atoms_in_the_cell": {"Ba": 4, "Hf": 9, "O": 66, "Zr": 22}, "density_g_per_cm3": 6.473, "youngs_modulus_gpa": 109.431, "mean_coordination": 6.686, "mean_bond_length_angstrom": 2.238, "formation_energy_ev_per_atom": -3.653, "static_dielectric_constant": 20.897, "refractive_index": 2.111, "tauc_gap_ev": 5.21, "bulk_modulus_gpa": 112.485, "shear_modulus_gpa": 40.898, "electronic_dielectric_constant": 4.318, "hse06_gap_between_levels_at_gamma_ev": 5.206, "failures": [], "structure_from_the_learned_potential": {"cubic_cell_side_angstrom": 11.034, "positions_angstrom": {"Ba": [[4.285, 7.779, 7.627], [10.084, 5.212, 9.276], [1.129, 5.548, 1.471], [1.528, 9.703, 0.722]], "Hf": [[3.078, 11.005, 8.192], [1.905, 5.097, 6.606], [6.316, 0.382, 7.681], [6.229, 10.107, 10.515], [6.432, 8.846, 4.833], [8.932, 10.831, 5.391], [0.725, 8.666, 7.469], [6.831, 2.464, 3.335], [4.132, 1.589, 0.275]], "O": [[0.496, 3.112, 2.528], [8.58, 1.12, 7.471], [5.754, 5.25, 6.651], [6.08, 3.196, 5.122], [6.768, 8.156, 6.711], [11.018, 7.144, 10.979], [5.732, 2.392, 7.45], [8.066, 10.39, 0.343], [2.417, 1.495, 4.743], [6.118, 6.974, 4.133], [3.77, 3.7, 3.597], [6.727, 4.662, 0.459], [2.205, 9.21, 8.783], [3.645, 3.968, 6.227], [8.085, 7.176, 9.527], [2.674, 0.949, 10.021], [0.532, 3.674, 7.597], [9.811, 9.615, 6.758], [7.297, 3.974, 8.951], [5.666, 2.402, 1.491], [8.396, 9.181, 4.243], [1.478, 6.797, 7.467], [7.602, 10.165, 8.838], [1.113, 7.628, 2.899], [1.549, 10.642, 6.88], [6.172, 1.152, 9.956], [4.769, 3.291, 10.224], [10.246, 7.819, 8.535], [8.508, 5.704, 6.945], [3.718, 8.615, 2.088], [9.637, 4.718, 0.83], [0.55, 4.857, 5.167], [6.134, 4.601, 2.95], [9.632, 6.255, 3.24], [4.952, 10.236, 8.815], [2.621, 4.491, 8.671], [9.852, 7.246, 5.614], [8.13, 0.887, 3.655], [5.077, 5.887, 9.03], [6.164, 9.426, 2.776], [3.03, 3.3, 1.088], [2.374, 10.061, 3.513], [3.916, 6.24, 3.042], [10.512, 10.248, 3.861], [4.406, 9.129, 4.734], [6.968, 10.703, 5.911], [7.366, 6.917, 1.378], [8.381, 4.089, 3.901], [9.768, 8.773, 1.784], [10.313, 0.675, 1.435], [0.015, 1.293, 8.708], [2.966, 0.884, 1.885], [5.751, 8.255, 10.887], [1.141, 8.623, 5.329], [8.958, 2.066, 10.319], [8.128, 2.808, 1.641], [0.515, 3.304, 10.674], [5.171, 1.124, 3.897], [2.952, 1.972, 7.688], [10.618, 1.103, 5.396], [3.248, 6.41, 5.49], [4.677, 6.157, 0.653], [4.898, 10.815, 0.825], [9.083, 3.454, 6.223], [4.479, 0.222, 6.638], [10.453, 9.913, 10.106]], "Zr": [[10.406, 8.127, 3.828], [8.92, 10.562, 2.213], [9.638, 5.221, 5.099], [9.517, 8.245, 10.744], [4.872, 5.197, 4.709], [10.178, 2.674, 1.047], [4.553, 4.082, 8.354], [4.721, 4.394, 1.514], [4.279, 2.02, 5.668], [1.611, 2.686, 9.134], [4.343, 10.511, 2.902], [7.237, 3.952, 6.919], [5.438, 7.508, 2.11], [10.347, 2.15, 6.992], [9.253, 0.285, 9.419], [2.804, 7.914, 3.981], [7.074, 2.816, 10.709], [8.635, 7.737, 7.282], [1.191, 10.787, 4.928], [8.178, 5.162, 2.127], [6.415, 6.377, 10.404], [2.318, 2.489, 2.926]]}}, "structure_relaxed_by_dft": {"cubic_cell_side_angstrom": 11.021, "positions_angstrom": {"Ba": [[4.266, 7.783, 7.631], [10.019, 5.187, 9.269], [1.078, 5.52, 1.446], [1.485, 9.688, 0.732]], "Hf": [[3.048, 11.007, 8.199], [1.937, 5.116, 6.616], [6.253, 0.359, 7.637], [6.209, 10.097, 10.508], [6.434, 8.852, 4.837], [8.946, 10.873, 5.398], [0.71, 8.666, 7.474], [6.819, 2.45, 3.331], [4.144, 1.581, 0.285]], "O": [[0.462, 3.083, 2.513], [8.695, 1.128, 7.307], [5.772, 5.244, 6.652], [6.088, 3.195, 5.12], [6.751, 8.193, 6.731], [10.914, 7.104, 10.981], [5.744, 2.358, 7.426], [8.005, 10.147, 0.417], [2.426, 1.485, 4.731], [6.125, 6.974, 4.134], [3.776, 3.683, 3.61], [6.719, 4.655, 0.458], [2.186, 9.214, 8.789], [3.661, 3.972, 6.221], [8.037, 7.215, 9.484], [2.666, 0.968, 10.019], [0.585, 3.738, 7.621], [9.796, 9.635, 6.801], [7.245, 3.948, 8.918], [5.627, 2.415, 1.514], [8.394, 9.179, 4.243], [1.497, 6.818, 7.459], [7.575, 10.29, 8.841], [1.136, 7.576, 2.902], [1.518, 10.663, 6.886], [6.031, 1.159, 10.039], [4.756, 3.321, 10.239], [10.233, 7.781, 8.524], [8.466, 5.709, 6.903], [3.74, 8.594, 2.099], [9.584, 4.658, 0.822], [0.572, 4.837, 5.184], [6.146, 4.593, 2.948], [9.617, 6.246, 3.236], [4.921, 10.213, 8.798], [2.666, 4.523, 8.668], [9.873, 7.255, 5.626], [8.118, 0.887, 3.687], [5.071, 5.892, 9.006], [6.188, 9.435, 2.791], [2.998, 3.311, 1.079], [2.363, 10.03, 3.478], [3.943, 6.207, 3.024], [10.5, 10.215, 3.887], [4.405, 9.116, 4.736], [6.959, 10.7, 5.899], [7.386, 6.928, 1.346], [8.379, 4.069, 3.909], [9.806, 8.747, 1.81], [10.229, 0.616, 1.458], [0.081, 1.341, 8.634], [2.975, 0.894, 1.901], [5.707, 8.245, 10.856], [1.174, 8.62, 5.337], [8.897, 1.972, 10.277], [8.089, 2.759, 1.636], [0.472, 3.261, 10.664], [5.179, 1.122, 3.901], [2.976, 1.998, 7.69], [10.658, 1.134, 5.294], [3.265, 6.406, 5.48], [4.678, 6.159, 0.649], [4.888, 10.781, 0.856], [9.145, 3.494, 6.252], [4.431, 0.209, 6.618], [10.421, 9.905, 10.053]], "Zr": [[10.42, 8.108, 3.823], [8.833, 10.464, 2.259], [9.641, 5.229, 5.097], [9.44, 8.266, 10.742], [4.887, 5.188, 4.707], [10.133, 2.599, 1.054], [4.6, 4.069, 8.349], [4.694, 4.402, 1.533], [4.259, 2.031, 5.651], [1.66, 2.742, 9.159], [4.333, 10.501, 2.903], [7.245, 3.929, 6.871], [5.456, 7.506, 2.102], [10.47, 2.205, 6.889], [9.343, 0.316, 9.229], [2.818, 7.889, 3.974], [7.038, 2.805, 10.701], [8.621, 7.726, 7.283], [1.204, 10.76, 4.918], [8.161, 5.15, 2.134], [6.39, 6.374, 10.389], [2.303, 2.501, 2.916]]}}, "run_times": ["melt and quench on the learned potential PET-MAD-S 1.6 (with VASP's single points, to correct its pressure), 6 runs (100 to 101 atoms): 8,029 to 9,887 s each on 4 vCPUs (AMD EPYC).", "r²SCAN+rVV10 relaxation in VASP, 6 runs (100 to 101 atoms): 468 to 1,598 s each on 16 vCPUs (AMD EPYC, Intel Xeon).", "r²SCAN response to a field in VASP, 4 runs (100 to 101 atoms): 1,414 to 2,466 s each on 16 vCPUs (AMD EPYC, Intel Xeon).", "r²SCAN+rVV10 force constants in VASP, 4 runs (100 to 101 atoms): 752 to 1,263 s each on 16 vCPUs (AMD EPYC, Intel Xeon).", "r²SCAN+rVV10 elastic constants in VASP, 6 runs (100 to 101 atoms): 864 to 2,428 s each on 16 vCPUs (AMD EPYC, Intel Xeon).", "HSE06 levels in VASP, 4 runs (100 to 101 atoms): 285 to 498 s each on 16 vCPUs (AMD EPYC, Intel Xeon).", "r²SCAN optical spectrum in VASP, 4 runs (100 to 101 atoms): 747 to 1,215 s each on 16 vCPUs (AMD EPYC, Intel Xeon)."]}